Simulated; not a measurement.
{"formula": "RbCuAm2S4", "space_group": "Cmcm", "property": "magnetic ground state among collinear orders", "method": {"name": "r²SCAN", "program": "dft", "known_error": "On compounds of Ce, Yb and the actinides in our tests, it told rightly whether a magnet has a net moment or is an antiferromagnet in 29 of 41, and gave moments to 30 of 43 that have no magnetic order."}, "notes": ["The moments are spins alone, and a site's is that within a sphere whose radius is about 0.4 of its atom's shortest bond.", "A label such as S1 counts that element's sites, in the structure's order.", "The values with spin–orbit coupling rest on a further run, with no atom moved and the spins started along c. All the others leave it out.", "The polarisation is averaged over about 0.1 eV.", "Nearly all the compounds of Am from which the hull is built are copies of like elements' compounds, so a missing competing phase is likelier than usual.", "A partly filled 5f shell has several states in r²SCAN, and a calculation can end in one that is up to 0.1 eV per atom above the lowest, with another gap and another ranking of the magnetic orders. In our tests against measurement, r²SCAN bound trivalent americium too weakly, by about 0.8 eV for each Am atom, and tetravalent by 0.4. So it can make americium divalent where it really isn't.", "The moments on americium are the spins alone, without the orbital moment. In trivalent americium, the usual kind, the orbital moment cancels the spin, so americium may really have no moment.", "The fillings of the 5f orbitals in these states weren't compared, so some of the difference between them may not be a coupling of the spins.", "r²SCAN can give a metal moments that are too large, or that the real one lacks, and can choose the wrong order."], "caution": "Some of these results are doubtful; see the notes after them.", "structure": {"cell": {"a": 4.049, "b": 13.946, "c": 13.879}, "sites": [["Rb", "4c", 0, 0.1036, 0.25], ["Cu", "4c", 0, 0.8323, 0.25], ["Am", "8f", 0, 0.3659, 0.0582], ["S", "4a", 0, 0, 0], ["S", "4c", 0, 0.4184, 0.25], ["S", "8f", 0, 0.2592, 0.6118]], "relaxed_in": "r²SCAN", "starting_structure": "a guess, made by putting other elements into another crystal's structure, with its cell estimated from like compounds, by learned potentials and a fit to DFT's volumes"}, "values": {"magnetic_order": "ferromagnetic", "kind_of_order_is_decided_in_this_method": true, "net_moment_μB_per_formula_unit": 12.0, "magnetisation_T": 0.71, "site_moments_μB": {"Cu": -0.16, "Am": 5.94, "S1": -0.13, "S2": -0.12, "S3": -0.13}, "spin_polarisation_at_fermi_level_percent": 100, "whole_band_gap_of_the_insulating_spin_eV": 2.37, "with_spin_orbit": {"sizes_of_spin_moments_μB": {"Cu": 0.13, "Am": 5.72}, "net_spin_moment_μB_per_formula_unit": 11.7}, "without_it_on_the_same_k_points": {"sizes_of_spin_moments_μB": {"Cu": 0.16, "Am": 5.94}, "net_spin_moment_μB_per_formula_unit": 12.0}, "list_of_orders": [{"order": "parallel spins", "energy_meV_per_magnetic_atom": 0}, {"order": "spins opposed in none of the Am–Am pairs at 4.05 Å, all at 4.07 Å, none at 4.14 Å, none at 5.33 Å and all at 5.74 Å", "energy_meV_per_magnetic_atom": 42}, {"order": "spins opposed in none of the Am–Am pairs at 4.05 Å, none at 4.07 Å, none at 4.14 Å, all at 5.33 Å and none at 5.74 Å", "energy_meV_per_magnetic_atom": 42}, {"order": "spins opposed in none of the Am–Am pairs at 4.05 Å, none at 4.07 Å, all at 4.14 Å, none at 5.33 Å and none at 5.74 Å", "energy_meV_per_magnetic_atom": 69}, {"order": "spins opposed in none of the Am–Am pairs at 4.05 Å, all at 4.07 Å, none at 4.14 Å, all at 5.33 Å and all at 5.74 Å", "energy_meV_per_magnetic_atom": 93}]}, "ground_state": {"method": "r²SCAN", "program": "dft", "energy_above_hull_meV_per_atom": 0}, "notes_on_the_results": {"notes": ["By their coarse meshes of k-points, the list's energies can be several meV off.", "The pairs that S bridges at over 140° are Am–S–Cu at 5.09 Å (179°), all opposed; and Am–S–Am at 5.33 Å (149°) and 5.74 Å (180°), all parallel.", "This is the lowest state found from 13 collinear starts. The list's distances and energies, per Am, are from rougher runs with fewer k-points, on the structure relaxed from parallel spins. With the two compared states relaxed and with the full k-points, the best other state (spins opposed in none of the pairs at 4.05 Å, none at 4.07 Å, none at 4.14 Å, all at 5.33 Å and none at 5.74 Å) lies 37 meV per Am higher. The list leaves out further states, from +99 up.", "It is a half-metal, with its gap in the minority spin. r²SCAN puts the filled 5f levels of americium too high and the empty ones too low, which can close a gap, and then makes its magnetic order and spin polarisation unreliable.", "Spin–orbit coupling takes the ground state's density of states at the Fermi level from 0.61 to 0.81 per eV per atom. So large a change may come from a sharp peak, and is then unreliable."]}}